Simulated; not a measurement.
{"formula": "Sr2ZrGeS5", "space_group": "Cmc2_1", "property": "Bader charges", "method": {"name": "r²SCAN, with Bader's analysis of the density", "program": "our DFT code", "known_error": "In our tests on over 100 crystals, our DFT code's and VASP's mean charges of an element differed by 0.01 e in the median, and by about 0.3 e at most, in perchlorates, where our DFT code's match a calculation with all the electrons."}, "notes": ["Sites are numbered by element in the order of the structure's list, and are given only where an element's atoms differ by 0.05 e or more.", "A Bader charge is not an oxidation state: in a salt it's usually smaller, and in an alloy it also counts how the atoms share the space.", "Our own script averages the atoms' charges, and gives any maximum of the density on a bond between two like atoms of a non-metal or metalloid to those atoms."], "caution": "The crystal's structure or ground state is in some doubt; see the notes after the results.", "structure": {"cell": {"a": 3.97, "b": 16.966, "c": 13.162}, "sites": [["Sr", "4a", 0, 0.0884, 0], ["Sr", "4a", 0, 0.1331, 0.3453], ["Zr", "4a", 0, 0.221, 0.6163], ["Ge", "4a", 0, 0.446, 0.2066], ["S", "4a", 0, 0.0771, 0.5853], ["S", "4a", 0, 0.2637, 0.9824], ["S", "4a", 0, 0.3057, 0.2443], ["S", "4a", 0, 0.3667, 0.6632], ["S", "4a", 0, 0.4993, 0.8832]], "relaxed_in": "r²SCAN", "starting_structure": "a calculated one from the Alexandria database"}, "values": {"mean_charges_e": {"Sr": 1.55, "Zr": 2.16, "Ge": 0.91, "S": -1.23}, "charges_of_unlike_sites_e": {"S1": -1.05, "S2": -1.33, "S3": -1.15, "S4": -1.36, "S5": -1.28}, "mean_basin_volumes_Å3": {"Sr": 19.2, "Zr": 13.0, "Ge": 18.7, "S": 30.3}}, "ground_state": {"method": "r²SCAN", "program": "our DFT code", "energy_above_hull_meV_per_atom": 121, "magnetic_order": "none"}, "notes_on_the_results": {"notes": ["The remaining notes are on the crystal's structure and ground state.", "In r²SCAN, a gap as narrow as this crystal's is often half the real one, or less."]}, "run_times": {"this_property": ["Our DFT code, r²SCAN single point with Bader charges (18 atoms, 120 k-points): 19 s on 16 vCPUs (AMD EPYC)."]}}